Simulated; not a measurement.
{"formula": "C3H8N10O", "space_group": "P-1", "property": "orbital make-up of the electronic states", "method": {"name": "r²SCAN+rVV10, with Löwdin's projections of the states", "program": "our DFT code", "known_error": "In our tests on 61 crystals, our DFT code and VASP agreed within 0.05 eV on a centre and 1 point on a share nine times in ten, but another choice of orbitals often changes a share by 10 to 60% of itself, and typically moves a centre by 0.1 eV, or by 0.3 for an early metal's d and 0.7 for a metal's p."}, "notes": ["Our DFT code projects the states on free atoms' orbitals, made orthogonal by Löwdin's method, and our own script averages over energy, so counts and shares are approximate.", "A shell's centre is the mean energy of the middle 80% of its filled states, over all its element's atoms, and its marks are the means around their 10% and 90% points. Its count includes its share of the bonds, so a formally empty shell has one too.", "Energies are from the valence-band top, and states are counted down to −12 eV. A shell may have gaps between its marks, so its centre is a mean and needn't be a level. Weight in a distant band can pull a mark far out, and the centre too.", "The shares of the highest filled and the lowest empty state are means over any states that are degenerate with them. Those within 0.3 eV can differ, since a flatter band nearby can outweigh that state.", "The rest of the states lies in shells that aren't named, such as most elements' outer s, or in no orbital, as between the atoms.", "The remaining notes are on the crystal's structure and ground state.", "In a crystal of molecules, the gap in r²SCAN+rVV10 was typically 35 to 45% narrower than by G₀W₀ in our tests."], "caution": "Some of these results are doubtful; see the notes after them.", "structure": {"cell": {"a": 5.983, "b": 6.815, "c": 10.613, "alpha": 78.38, "beta": 89.49, "gamma": 65.55}, "sites": [["C", "2i", 0.0496, 0.2529, -0.0008], ["C", "2i", 0.2233, 0.7092, 0.1526], ["C", "2i", 0.4245, 0.8085, 0.6437], ["H", "2i", 0.094, 0.4346, 0.7121], ["H", "2i", 0.1255, 0.9533, 0.4055], ["H", "2i", 0.1326, 0.722, 0.4949], ["H", "2i", 0.1902, 0.7836, 0.8537], ["H", "2i", 0.2327, 0.1635, 0.7406], ["H", "2i", 0.2641, 0.2268, 0.1566], ["H", "2i", 0.3011, 0.6936, 0.2478], ["H", "2i", 0.3891, 0.2492, 0.0045], ["O", "2i", 0.2343, 0.8738, 0.7044], ["N", "2i", 0.0074, 0.2808, 0.8695], ["N", "2i", 0.1532, 0.7539, 0.9504], ["N", "2i", 0.1793, 0.296, 0.783], ["N", "2i", 0.2071, 0.2957, 0.4218], ["N", "2i", 0.2496, 0.2374, 0.0582], ["N", "2i", 0.2357, 0.7901, 0.4411], ["N", "2i", 0.3238, 0.7296, 0.0451], ["N", "2i", 0.3416, 0.2951, 0.5163], ["N", "2i", 0.3411, 0.2344, 0.3214], ["N", "2i", 0.4282, 0.7697, 0.5215]], "relaxed_in": "r²SCAN+rVV10", "starting_structure": "a measured one from the Crystallography Open Database"}, "values": {"filled_shells": {"C 2p": {"electrons_per_atom": 2.1, "centre_eV": -6.51, "lower_mark_eV": -11.3, "upper_mark_eV": -2.0}, "H 1s": {"electrons_per_atom": 0.5, "centre_eV": -7.71, "lower_mark_eV": -10.8, "upper_mark_eV": -4.4}, "O 2p": {"electrons_per_atom": 4.8, "centre_eV": -3.18, "lower_mark_eV": -6.9, "upper_mark_eV": -0.3}, "N 2p": {"electrons_per_atom": 3.5, "centre_eV": -5.15, "lower_mark_eV": -10.5, "upper_mark_eV": -0.9}}, "shares_within_0.3_eV_of_the_valence_band_top_percent": {"N 2p": 68, "O 2p": 21, "C 2p": 7, "H 1s": 1, "the rest": 2}, "shares_within_0.3_eV_of_the_conduction_band_bottom_percent": {"N 2p": 74, "C 2p": 17, "H 1s": 2, "the rest": 7}, "shares_of_the_highest_filled_state_percent": {"N 2p": 75, "O 2p": 15, "C 2p": 8, "H 1s": 1, "the rest": 2}, "shares_of_the_lowest_empty_state_percent": {"N 2p": 87, "C 2p": 3, "H 1s": 3, "the rest": 7}}, "ground_state": {"method": "r²SCAN+rVV10", "program": "our DFT code", "energy_above_hull_meV_per_atom": 272, "magnetic_order": "none"}, "notes_on_the_results": {"notes": ["What a shell has below the lowest energy that is counted, as in the 2s bands of N, O and F, is left out, so its count can be short. That limit may run through a band here, so the marks and centres of C 2p, H 1s and N 2p may depend on it.", "The remaining notes are on the crystal's structure and ground state.", "Its volume ends 6% smaller than in the measured structure from which it began. The calculation leaves out thermal and zero-point expansion."]}, "run_times": {"this_property": ["Our DFT code, r²SCAN+rVV10 single point with density of states (44 atoms, 60 k-points, 540-point k-mesh for the density of states): 51 s on 16 vCPUs (AMD EPYC)."]}}